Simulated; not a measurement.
{"formula": "MgMoN2", "space_group": "P6_3/mmc", "property": "barrier to an ion's migration", "of": {"ion": "N", "charge": -3, "mechanism": "vacancy", "path": "the easiest"}, "method": {"name": "r²SCAN in a supercell, on paths from nudged elastic bands in the learned potential PET-MAD", "program": "The DFT code, with UPET 0.3.1 and ASE 3.30 for the paths", "known_error": "Ions with a charge of over 2, whose supercells err more, weren't tested against measurements, but plain r²SCAN missed 15 measured barriers of other vacancies by 0.12 eV on average."}, "caution": "Some of these results are doubtful; see the notes after them.", "values": {"barrier_eV": null}, "structure": {"cell": {"a": 2.909, "c": 10.527}, "sites": [["Mg", "2a", 0, 0, 0], ["Mo", "2c", "1/3", "2/3", 0.25], ["N", "4f", "1/3", "2/3", 0.6275]], "relaxed_in": "r²SCAN", "starting_structure": "a measured one from the Crystallography Open Database"}, "ground_state": {"method": "r²SCAN", "program": "dft", "energy_above_hull_meV_per_atom": 0, "magnetic_order": "none"}, "notes_on_the_results": {"notes": ["No barrier is given, since with the charge of N as a simple ion, the vacancy's supercell has no gap left, so either that isn't its charge or the supercell is too small.", "The search ran in the learned potential PET-MAD, in a supercell of 72 atoms that repeats every 8.7 Å, with the crystal's lattice held. The vacancy is made by removing N³⁻, against a uniform background charge. A real vacancy may take a lower charge than that.", "Energies are counted from the vacancy's lowest form, and the potential's values, with the same correction for the cell's size, are in brackets. Those come from structures that the potential relaxed and DFT didn't. The hop calculated in r²SCAN is one of 2.91 Å along a, with its saddle at 4.09 eV (4.34).", "The potential's own energies, on structures that it relaxed and DFT didn't, give 4.34 eV. Taken as they stand, DFT's give a path in the ab plane at 4.09 eV, which includes −0.03 eV for the cell's size, from structures that the potential relaxed and DFT didn't. That figure fails a check, so it may be far off, and doesn't count as a value.", "In the supercell the potential has 4.37 eV for the saddle that limits its own easiest path, and on the same structures, with no atom moved, a second potential, PET-OMat, has 4.08 eV.", "The remaining notes are on the crystal's structure and ground state.", "At its size, the gap in r²SCAN is typically 20 to 40% too narrow, by our tests, and can be under half the real one."]}, "run_times": {"this_property": ["The learned potential PET-MAD, relaxations and nudged elastic bands for a vacancy's hops (71 atoms, at least 4 paths, minima and saddles relaxed again with 215 atoms): 3.7 min on 16 vCPUs (Intel Xeon).", "The learned potential PET-MAD, finite-difference Hessian to precondition DFT's steps, 2 runs (71 atoms): 55 to 56 s each on 4 vCPUs (AMD EPYC).", "r²SCAN single point, 5 runs (71 atoms, 2×2×2 k-mesh, charged cell): 19 to 28 s each on 4 vCPUs (AMD EPYC), summing to 1.9 min.", "r²SCAN single point (71 atoms, 2×2×2 k-mesh, charged cell): 14 s on 16 vCPUs (AMD EPYC).", "Together these used 78 vCPU-minutes."]}}